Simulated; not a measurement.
{"formula": "Ge3N4", "space_group": "P6_3/m", "property": "phonon-limited carrier mobility", "of": {"carriers": "holes"}, "method": {"name": "Iterated Boltzmann equation with all phonons and electron–phonon matrix elements in PBEsol at the structure given, dipoles and quadrupoles included, on bands that our own script fitted to HSE06's, without spin–orbit coupling", "program": "ABINIT 10.8.3, and our DFT code for HSE06's bands"}, "notes": ["The conductivity mass is the harmonic mean over three axes.", "Values without an axis are means over directions.", "The acoustic phonons' share is that of the resistivity's mean over directions, on the coarser mesh of wavevectors.", "The remaining notes are on the crystal's structure and ground state.", "The gap in r²SCAN is typically 20 to 30% too narrow, by our tests."], "caution": "Some of these results are doubtful; see the notes after them.", "structure": {"cell": {"a": 8.043, "c": 3.08}, "sites": [["Ge", "6h", 0.1713, 0.4063, 0.25], ["N", "2c", "1/3", "2/3", 0.25], ["N", "6h", 0.3306, 0.3028, 0.25]], "relaxed_in": "r²SCAN", "starting_structure": "a calculated one from the Materials Project"}, "values": {"drift_mobility_300K_cm2_per_V_s": 2.9, "drift_mobility_by_axis_300K_cm2_per_V_s": {"a": 1.1, "c": 6.5}, "weighted_mobility_300K_cm2_per_V_s": 41, "diffusion_coefficient_300K_cm2_per_s": 0.075, "momentum_relaxation_time_300K_fs": 5.0, "acoustic_branches_share_of_resistance_to_nearest_5_percent": 5, "conductivity_mass_300K_in_electron_masses": 3.0, "conductivity_mass_by_axis_300K_in_electron_masses": {"a": 9.4, "c": 1.3}, "density_of_states_mass_of_all_valleys_300K_in_electron_masses": 5.9, "effective_density_of_states_300K_1e19_per_cm3": 36, "modelled_seebeck_coefficient_at_1e18_per_cm3_300K_microvolt_per_K": 660, "modelled_highest_power_factor_300K_microwatt_per_cm_K2": 3.6, "electronic_permittivity": 4.5, "static_permittivity": 9.2, "highest_phonon_energy_meV": 115}, "ground_state": {"method": "r²SCAN", "program": "our DFT code", "energy_above_hull_meV_per_atom": 0, "magnetic_order": "none"}, "notes_on_the_results": {"notes": ["At their thermal speed the carriers would travel less than 0.5 nm between collisions, so transport in bands, which the calculation assumes, doesn't hold.", "The holes lie in one valley at Γ.", "The permittivities are PBEsol's, with its gap widened by 1.51 eV, as much as HSE06 widens it between PBEsol's edges. 1/ε∞ − 1/ε₀, together with the polar phonons' energy, sets how strongly those of long wavelength scatter. At shorter wavelengths the scattering keeps more of PBEsol's own screening.", "The Seebeck coefficient and the power factor are from a model with these carriers alone, in which the conductivity is a power of the energy, fitted to the Boltzmann equation's solution. The power factor is the highest within the doping that the model covers, at about 3 × 10²⁰ per cm³. The model leaves out scattering by dopants, screening by their carriers, and phonon drag. In our tests on 19 samples of seven crystals, within the doping that it covers, it gave 0.3 to 1.4 times the measured Seebeck coefficients, and typically 0.8 times. It gave 1.2 to 6 times four measured power factors. Whether a crystal with so wide a gap can be doped that far isn't calculated.", "With PBEsol's own bands (conductivity mass 3.2 mₑ) and electronic permittivity (5.2), the mobility would be about the same. With a third as many wavevectors for the carriers, the mobility is 5% lower. That is for the mean. The coarser mesh gives 1.1 in the basal plane and 6.1 along c.", "The holes are so heavy that they may be trapped as polarons and hop. Their mobility would then be far lower than this."], "on_the_method": {"known_error": "It leaves out defects, dopants, polarons and two-phonon scattering, and our tests, in which ten mobilities came out 0.7 to 3.2 times those measured, had no carriers as slow as these."}}, "run_times": {"this_property": ["ABINIT, PBEsol search for band valleys with its ground state (14 atoms): 15 min on 32 vCPUs (AMD EPYC).", "ABINIT, PBEsol DFPT electron–phonon coupling with its ground state and iterative Boltzmann mobilities (14 atoms, 20-point q-mesh, k-meshes up to 8×8×44 near the band edge): 3.6 h on 60 vCPUs (Intel Xeon)."]}}